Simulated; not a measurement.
{"formula": "MoMnFe", "space_group": "R-3m", "property": "Bader charges", "method": {"name": "r²SCAN, with Bader's analysis of the density", "program": "our DFT code", "known_error": "In our tests on over 100 crystals, our DFT code's and VASP's mean charges of an element differed by 0.01 e in the median, and by about 0.3 e at most, in perchlorates, where our DFT code's match a calculation with all the electrons."}, "notes": ["Sites are numbered by element in the order of the structure's list, and are given only where an element's atoms differ by 0.05 e or more.", "A range is over the atoms of one site, which the magnetic order or its distortion makes unlike.", "A Bader charge is not an oxidation state: in a salt it's usually smaller, and in an alloy it also counts how the atoms share the space.", "Our own script averages the atoms' charges, and gives any maximum of the density on a bond between two like atoms of a non-metal or metalloid to those atoms.", "Electrons between the atoms, as in an electride, count as an atom's unless the density has a maximum there.", "The remaining notes are on the crystal's structure and ground state.", "r²SCAN puts the magnetic metals Cr, Fe and Co too low in energy beside many of their compounds, so one that has been made can seem unstable, most of all where that element is among its competing phases.", "r²SCAN can give a metal moments that are too large, or that the real one lacks, and can choose the wrong order.", "r²SCAN's large moments on Mn made several metals' volumes over 5% too large in our tests."], "caution": "The crystal's structure or ground state is in some doubt; see the notes after the results.", "values": {"mean_charges_e": {"Mo": 0.28, "Mn": -0.01, "Fe": -0.27}, "charges_of_unlike_sites_e": {"Mo1": 0.27, "Mo2": 0.32, "Mo3": 0.24, "Mn1": 0.18, "Mn2": 0.06, "Mn3": {"from": -0.15, "to": -0.05}}, "mean_basin_volumes_Å3": {"Mo": 15.5, "Mn": 11.4, "Fe": 11.7}}, "structure": {"cell": {"a": 4.743, "c": 35.681}, "sites": [["Mo", "6c", 0, 0, 0.2362], ["Mo", "6c", 0, 0, 0.3185], ["Mo", "6c", 0, 0, 0.4588], ["Mn", "3a", 0, 0, 0], ["Mn", "6c", 0, 0, 0.1101], ["Mn", "9d", 0.5, 0, 0.5], ["Fe", "18h", 0.1604, 0.8396, 0.6112]], "relaxed_in": "r²SCAN", "starting_structure": "a calculated one from the Open Quantum Materials Database"}, "ground_state": {"method": "r²SCAN", "program": "our DFT code", "energy_above_hull_meV_per_atom": 149, "magnetic_order": "ferrimagnetic"}, "notes_on_the_results": {"notes": ["The remaining notes are on the crystal's structure and ground state.", "In its magnetic order, a distortion strains the crystal by up to 1.0% and shifts atoms by up to 0.08 Å, which is averaged out in the structure that is given."]}, "run_times": {"this_property": ["Our DFT code, r²SCAN single point with Bader charges (18 atoms, 384 k-points, spin-polarised): 2.7 min on 16 vCPUs (Intel Xeon)."]}}